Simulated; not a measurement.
{"material": "amorphous P₂O₅ on monolayer MoS₂", "family": "amorphous insulators on monolayer channels", "design": {"channel": "MoS2", "host": "P", "guest": null, "share": 0.2, "nitrogen": 0}, "what": "band alignment of amorphous P₂O₅ and monolayer MoS₂, as the mean of 16 stacks", "method": "A stack is periodic, with one perfect trigonal prismatic sheet of 12 formula units between the two faces of a film of the insulator. The film was melted and quenched alone by the learned potential PET-MAD, with every mass set to 25 u, and four hydrogens on each face, which extra anions balance (two H₂O in an oxide). Restraints kept it within 21 Å, the anions apart, and each hydrogen on an anion near its face. That potential, with D3's dispersion, laid the sheet on the film and set the stack's height. Then r²SCAN+rVV10 relaxed its atoms for up to about eight steps at Γ, and r²SCAN at one other k-point lined up the sheet and the film's middle by the potentials at their atoms. The insulator's edges are medians over 6 cells of the glass alone, which PET-MAD quenched and r²SCAN relaxed. They are from PBE0 with 1/ε∞ of exact exchange, in one snapshot of PET-MAD's zero-point and 300 K vibrations. The sheet is cut from the 2H crystal, as r²SCAN+rVV10 relaxes that. Its edges are the free sheet's in HSE06, each moved as spin–orbit coupling moves r²SCAN's. The code is our DFT code, but for the crystal, the spin–orbit shifts and the glass's ε∞, which are VASP's. The optical permittivity is from r²SCAN in VASP.", "check_against_measurements": {"summary": "This method failed its check, against 20 barriers for holes by photoemission on MoS₂ and WS₂ of one or more layers. A change of insulator was 1.31 eV off (root mean square), where 0.5 was allowed and predicting no change gives 1.28. The values were 1.0 eV off, and the worst, one each of TiO₂ and ZnO, 2.5 eV. Three changes of channel on silica were 0.95 eV off, against 0.57. Six conduction edges by internal photoemission were from 0.4 eV too low to 1.4 eV too high. These figures are from before hydrogen was tethered to the anions in the melt. The channel's gap, which the barrier for electrons subtracts, is unchecked, as are the density, the permittivity and the bonds.", "properties": {}}, "caveats": ["The barriers rest on the dipoles of the film's faces, which the potential and the assumed amount of hydrogen set, and the standard errors leave that out. The potential feels no long-range field, and nothing keeps a film unpolarised. So a stack's barriers are for the film's middle, between faces whose own can differ by 2 eV. An insulator that is grown on a sheet may meet it quite differently, and its screening of the sheet's gap isn't included.", "A stack has a gap if r²SCAN gives it over 0.3 eV at its one k-point. The others are averaged in, and the mean is unsound if they are the majority.", "By our own rule, a cell is partly crystallised if its cations' strongest Bragg peak is over half a perfect crystal's. Glassy ones have 0.15 to 0.4 of it, and some lie between.", "The hybrid's gaps of these glasses can miss those of real films by about 2 eV either way. Silica's is 9.9 eV against a measured 8.9 (Afanas'ev and Stesmans, 2000).", "The quick quench leaves defects in some films, such as molecules of water, or silicon with under four anions."], "percent_of_stacks_with_a_gap": 68.75, "channel_gap_ev": 2.088, "values": {"electron_barrier_ev": 2.733, "hole_barrier_ev": 4.087, "insulator_gap_ev": 8.908, "density_g_cm3": 1.923, "optical_permittivity": 1.993}, "standard_errors_of_sampling": {"electron_barrier_ev": 0.291, "hole_barrier_ev": 0.309, "insulator_gap_ev": 0.166, "density_g_cm3": 0.064, "optical_permittivity": 0.037}, "standard_deviation_between_stacks_ev": 1.134, "with_the_glass_edges_from": {"r2scan": {"electron_barrier_ev": 1.595, "hole_barrier_ev": 1.299}, "hse06": {"electron_barrier_ev": 1.875, "hole_barrier_ev": 2.143}, "dielectric_dependent_pbe0_at_rest": {"electron_barrier_ev": 3.257, "hole_barrier_ev": 4.274}}, "partly_crystallised_but_counted_with_the_rest": {"stacks": "0 of 16", "cells_of_the_glass": "0 of 6"}, "estimate_for_four_sheets": {"how": "No such stack was calculated. Four free sheets' edges are placed by the potentials at their outermost sheet's atoms, in the monolayer's line-up. They are from a 6×6 k-mesh, which can widen the gap by about 0.1 eV.", "electron_barrier_ev": 2.741, "hole_barrier_ev": 4.627, "channel_gap_ev": 1.541}, "definitions": "The barrier for holes is the channel's valence edge less the insulator's, and that for electrons is the insulator's conduction edge less the channel's. By our own rule, the glass's valence edge passes over one filled level for every 20 anions, which in oxides usually puts it 0.2 to 0.7 eV under the highest, and with nitrogen can put it further. Its conduction edge passes over up to as many empty levels that are spread over fewer than ten atoms.", "run_times": ["r²SCAN and HSE06 on the channel in our DFT code, 2 runs (3 to 12 atoms): 8 to 30 s each on 16 vCPUs (AMD EPYC, Intel Xeon).", "melt, quench and vibrations of the glass with PET-MAD, 6 runs (112 atoms): 2,227 to 4,585 s each on 4 vCPUs (AMD EPYC).", "r²SCAN relaxation of the glass in our DFT code, 6 runs (112 atoms): 419 to 1,302 s each on 16 vCPUs (AMD EPYC, Intel Xeon).", "levels of the glass in our DFT code, once with HSE06 and twice with dielectric-dependent PBE0, 6 runs (112 atoms): 231 to 445 s each on 16 vCPUs (AMD EPYC, Intel Xeon).", "melt and quench of the film with PET-MAD, 16 runs (131 atoms): 1,345 to 3,833 s each on 4 vCPUs (AMD EPYC, Intel Xeon).", "relaxation of the sheet on the film with PET-MAD and D3, 16 runs (167 atoms): 310 to 836 s each on 4 vCPUs (AMD EPYC, Intel Xeon).", "r²SCAN+rVV10 relaxation of the stack in our DFT code, 16 runs (167 atoms): 58 to 275 s each on 16 vCPUs (AMD EPYC, Intel Xeon)."]}